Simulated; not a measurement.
{"formula": "La2MgZn4In3", "space_group": "P-4m2", "property": "orbital make-up of the electronic states", "method": {"name": "r²SCAN, with Löwdin's projections of the states", "program": "our DFT code", "known_error": "In our tests on 61 crystals, our DFT code and VASP agreed within 0.05 eV on a centre and 1 point on a share nine times in ten, but another choice of orbitals often changes a share by 10 to 60% of itself, and typically moves a centre by 0.1 eV, or by 0.3 for an early metal's d and 0.7 for a metal's p."}, "notes": ["Our DFT code projects the states on free atoms' orbitals, made orthogonal by Löwdin's method, and our own script averages over energy, so counts and shares are approximate.", "A shell's centre is the mean energy of the middle 80% of its filled states, over all its element's atoms, and its marks are the means around their 10% and 90% points. Its count includes its share of the bonds, so a formally empty shell has one too.", "In our tests against measurement (in arXiv:1505.05245 and arXiv:2007.11150), r²SCAN put the d states of Zn and Cd 1.6 to 3.2 eV too high.", "Energies are from the Fermi level, and states are counted down to −12 eV, or −17 for La 5d, Zn 3d, In 5s and In 5p. A shell may have gaps between its marks, so its centre is a mean and needn't be a level. Weight in a distant band can pull a mark far out, and the centre too.", "Densities of states are of both spins, and are converged to about 5%, except beside narrow peaks and in dips. Those at the Fermi level are averaged over about 0.1 eV, so beside a steep edge they take in its tail.", "The rest of the states lies in shells that aren't named, such as most elements' outer s, or in no orbital, as between the atoms. Most metals' empty p shells aren't projected on, so their neighbours' counts and shares take in part of that weight.", "The d shell of La is wide enough to take in part of the neighbours' states, so its weight in the filled states and at the Fermi level can be too high.", "The f shell of La is empty in the free atom, so its count is mixed in from other states, and its weight in the filled states and at the Fermi level depends much on the projection.", "These states are calculated without spin–orbit coupling, which would split In 5p."], "structure": {"cell": {"a": 4.498, "c": 11.272}, "sites": [["La", "2g", 0, 0.5, 0.2597], ["Mg", "1a", 0, 0, 0], ["Zn", "1c", 0.5, 0.5, 0.5], ["Zn", "1d", 0, 0, 0.5], ["Zn", "2g", 0, 0.5, 0.8619], ["In", "1b", 0.5, 0.5, 0], ["In", "2g", 0, 0.5, 0.6317]], "relaxed_in": "r²SCAN", "starting_structure": "a calculated one from the Alexandria database"}, "values": {"filled_shells": {"La 5d": {"electrons_per_atom": 2.4, "centre_eV": -1.79, "lower_mark_eV": -5.9, "upper_mark_eV": -0.3}, "La 4f": {"electrons_per_atom": 0.1, "centre_eV": -1.29, "lower_mark_eV": -4.2, "upper_mark_eV": -0.2}, "Zn 3d": {"electrons_per_atom": 10.0, "centre_eV": -7.44, "lower_mark_eV": -7.7, "upper_mark_eV": -7.3}, "In 5s": {"electrons_per_atom": 1.4, "centre_eV": -5.87, "lower_mark_eV": -8.2, "upper_mark_eV": -2.4}, "In 5p": {"electrons_per_atom": 3.0, "centre_eV": -2.29, "lower_mark_eV": -5.8, "upper_mark_eV": -0.6}}, "states_at_the_fermi_level_per_eV_per_atom": 0.35, "mean_states_per_eV_per_atom_in_ranges_from_the_fermi_level": {"−1.5 to 0 eV": 0.56, "−0.3 to 0 eV": 0.37, "0 to 0.3 eV": 0.36, "0 to 1.5 eV": 0.4}, "shares_at_the_fermi_level_percent": {"La 5d": 46, "In 5p": 26, "La 4f": 5, "In 5s": 2, "Zn 3d": 1, "the rest": 21}, "states_at_the_fermi_level_per_eV_per_atom_of_its_element": {"La 5d": 0.79, "La 4f": 0.085, "Zn 3d": 0.008, "In 5s": 0.02, "In 5p": 0.3}}, "ground_state": {"method": "r²SCAN", "program": "our DFT code", "energy_above_hull_meV_per_atom": 22, "magnetic_order": "none"}, "notes_on_the_results": {"notes": ["Within 1.5 eV of the Fermi level the density of states, per eV and atom and averaged over about 0.1 eV, is highest (0.79) at the upper end of that range. Within 1.5 eV of the Fermi level it is lowest (0.22) at +0.55 eV."]}, "run_times": {"this_property": ["Our DFT code, r²SCAN single point with density of states (10 atoms, 256 k-points, 1,350-point k-mesh for the density of states): 38 s on 16 vCPUs (AMD EPYC)."]}}